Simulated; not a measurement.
{"title": "On bare rutile TiO₂(110), MoF₆ converts the oxide: one Ti atom leaves with F ligands, and the rest of the reagent stays", "sort": "conversion", "process": "A model of a step in thermal atomic layer etching. Materials and reagents are varied systematically, so this pair needn't be a known or workable etch.", "surface": "bare rutile TiO₂(110). The reacting atom is one of the top Ti atoms, chosen for its low coordination. It starts with 5 O as neighbours.", "notation": "Each energy is that of its equation's right side less the left, so it's negative where energy is released. What isn't in square brackets is a gas.", "series": [{"series": "On oxides, MoF₆ converts the oxide: a metal atom leaves with F ligands, and the rest of the reagent stays", "what_changes": "the surface", "here": "bare rutile TiO₂(110)"}, {"series": "On the (110) face of a rutile dioxide, MoF₆ converts the oxide: a metal atom leaves with F ligands, and the rest of the reagent stays", "what_changes": "the compound", "here": "TiO₂"}, {"series": "On bare rutile TiO₂(110), a reagent converts the oxide: one Ti atom leaves with F ligands, and the rest of the reagent stays", "what_changes": "the reagent", "here": "MoF₆"}], "method": {"slab": "The slab was cut from the bulk crystal, with 3 trilayers, of which the lowest is held. Its back has split water, which stands in for the crystal below. For this record DFT relaxed all but the 54 held atoms of the slab's 126 (Ti₃₆H₁₂O₇₈), in a periodic cell of 10.97 by 10.97 Å at 72° (1.15 nm²) that is 30 Å high.", "dft": "Plane-wave PAW DFT in our DFT code, with a cutoff of 570 eV (around which the plane waves fade out), the Γ point alone, Gaussian smearing of 0.02 eV and a dipole correction. Each gas is one molecule in a box, at the same cutoff. Structures were converged on r²SCAN+rVV10's own forces, to 0.03 eV/Å unless a doubt says otherwise, by our optimiser, in which a learned potential only chooses the next point. Each energy is then a single point with a search for lower electronic states, magnetic ones included. The values in HSE06-D3(BJ), rev-vdW-DF2, RPBE and ωB97M-V are such single points on r²SCAN+rVV10's structures, and not those methods' own minima or saddles. RPBE has no dispersion term, so can put a state that dispersion binds, as it does a large adsorbed molecule, far too high.", "search": "Each changed surface was searched with the potential PET-MAD-S 1.6, learned from r²SCAN without spin, with D3(BJ) added, in 576 relaxations from random starts, short hot dynamics, ligands placed anew and hops of anions. Only forms in which every ligand is whole and bonded to some metal atom or the new centre, and no other metal atom has moved by over 1.6 Å, were counted. Those counts include a deeper search, from new starts and with more moves of anions, for the surface with 1 Mo in place of its Ti atom, and 2 F adsorbed. Molecules' shapes and spins were searched with the learned potential OrbMol-v2. DFT relaxed the lowest one or few of each, and its own lowest is given. A lower form may exist."}, "known_errors": ["This sort of step hasn't been checked against measurements on surfaces.", "A search with twice the effort and another seed led DFT to a form of one of the changed surfaces over 0.1 eV lower in 11 of 46 repeated cases (by up to 1.33 eV). Those repeats were made without any deeper search. On halides, slabs with 1.5 to 2.1 times the atoms changed 12 cases' energies by 0.076 eV on average (2.1% of their mean size), and by at most 0.22. VASP, on the same structures and where it found the same total moments, changed 26 cases' energies by 0.035 eV on average (1.3% of their mean size), and by at most 0.18. A finer k-mesh changed 24 cases' energies by 0.007 eV on average (0.2% of their mean size), and by at most 0.08.", "With two or more ligands on the atom, one search alone can miss a far lower form. ", "Molecules and crystals passed our check of the changes between like cases, against measured or tabulated enthalpies, which include the vibrations that these energies lack. r²SCAN+rVV10's mean errors, with their shares of the enthalpies' mean size, were 0.17 eV (5%) for 19 sublimations of halides, 0.10 eV (9%) for 13 gaseous dimers and adducts, 0.31 eV (33%) for 9 gas reactions that each exchange two to four F for Cl (half of it from InF₃ alone) and 0.33 eV (35%) for 4 reactions that form gaseous acetylacetonates. In the first two groups its values mostly lie above the enthalpies. On r²SCAN+rVV10's structures the four shares were 4, 8, 50 and 52% in HSE06-D3(BJ); 11, 10, 39 and 46% in rev-vdW-DF2; 43, 42, 41 and 53% in RPBE; 4, 5, 35 and 24% in ωB97M-V.", "Energies are electronic ones, extrapolated to no smearing, with no zero-point, thermal or entropy terms and no spin–orbit coupling. They hold for this slab and coverage, and the slab's size wasn't varied for this case.", "These are differences between minima. No barrier was calculated, nor any decomposition of the ligands, and each gas is the one written molecule, though some would condense or form larger ones.", "A conversion counts from the free reagent and the bare surface, so it includes the binding of all that stays. The merely adsorbed reagent may lie far lower, so a negative value doesn't show that the oxide is etched."], "doubts": ["Some of these results are doubtful; see the notes after them."], "values": [{"quantity": "energy of the conversion", "definition": "[the starting surface] + MoF₆ → [the surface with 1 Mo in place of its Ti atom, and 2 F adsorbed] + TiF₄", "eV": {"r²SCAN+rVV10": -2.28, "HSE06-D3(BJ)": -2.48, "rev-vdW-DF2": -2.19, "RPBE": -1.98, "ωB97M-V": -2.73}, "agreement": "The 4 methods with dispersion agree on the sign, and span 0.54 eV, or 24% of r²SCAN+rVV10's value. RPBE, without dispersion, has the same sign as r²SCAN+rVV10."}], "notes": ["In the converted surface, 1 of the surface's own O has changed site. That state's energy includes this, on which the methods can differ much."], "states": {"about": "All of these are r²SCAN+rVV10's, unless a key names another method. An atom's number is its place in the cell, and a bonded neighbour is any atom within about 1.3 times the sum of the covalent radii. A slab's gap and edges are those of the whole thin slab at its k-points, surface states and underside included, so they aren't the material's own. Where a molecule has no bound empty level, its LUMO is a state of its box. The dipole is the whole cell's, and is positive where its positive end is on top. Numbers differ from state to state. Positions are those of the reacting atom, its ligands and their bonded neighbours, or of the atoms around a vacancy, with the vacuum along +z.", "each": [{"state": "the starting surface", "formula": "Ti₃₆H₁₂O₇₈", "bonded_neighbours_Å": {"Ti98": "O86 1.79, O110 1.94, O109 1.94, O119 1.94, O118 1.94"}, "bonds_that_tie_it_to_the_surface_Å": {"Ti98": [1.79, 1.94, 1.94, 1.94, 1.94]}, "bader_charges_e": {"Ti98": 2.33}, "gap_eV": {"r²SCAN+rVV10": 2.27, "HSE06-D3(BJ)": 3.43}, "band_edges_from_the_vacuum_eV": {"r²SCAN+rVV10": {"highest_filled": -7.53, "lowest_empty": -5.26}, "HSE06-D3(BJ)": {"highest_filled": -8.27, "lowest_empty": -4.84}}, "dipole_e_Å": -0.52, "positions_Å": "O86 2.40 1.74 12.84; Ti98 2.40 1.73 14.64; O109 0.49 1.84 14.97; O110 2.87 3.58 14.97; O118 1.93 -0.13 14.95; O119 4.31 1.62 14.95"}, {"state": "MoF₆", "formula": "MoF₆", "bonded_neighbours_Å": {"Mo1": "F5 1.83, F4 1.83, F7 1.83, F3 1.83, F6 1.83, F2 1.83"}, "bader_charges_e": {"Mo1": 3.25, "F7": -0.54}}, {"state": "the surface with 1 Mo in place of its Ti atom, and 2 F adsorbed", "formula": "MoTi₃₅H₁₂O₇₈F₂", "other_starts_relaxed_by_dft_lie_higher_by_eV": [0.06], "bonded_neighbours_Å": {"Mo126": "O117 1.66, O108 1.89, O121 1.89, O118 1.97, O109 1.99, O86 2.44"}, "bonds_that_tie_it_to_the_surface_Å": {"Mo126": [1.89, 1.89, 1.97, 1.99, 2.44]}, "ligands'_bonds_to_metal_atoms_Å": ["F: F127–Ti102 2.01, F127–Ti103 1.99", "F: F128–Ti97 1.76"], "bader_charges_e": {"Mo126": 2.83, "F127": -0.73, "F128": -0.59, "sum over the ligands": -1.32}, "gap_eV": {"r²SCAN+rVV10": 1.8, "HSE06-D3(BJ)": 2.87}, "band_edges_from_the_vacuum_eV": {"r²SCAN+rVV10": {"highest_filled": -7.93, "lowest_empty": -6.13}, "HSE06-D3(BJ)": {"highest_filled": -8.68, "lowest_empty": -5.81}}, "dipole_e_Å": -0.77, "positions_Å": "O86 2.42 1.76 12.83; Ti97 -0.05 -0.09 14.97; Ti102 -0.83 3.41 14.84; Ti103 1.76 5.32 14.86; O108 2.00 -0.10 14.85; O109 2.86 3.61 14.94; O117 2.40 1.71 16.93; O118 4.32 1.63 14.92; O121 0.54 1.95 14.88; Mo126 2.38 1.71 15.27; F127 0.48 4.35 16.04; F128 0.04 0.02 16.73"}, {"state": "TiF₄", "formula": "TiF₄", "bonded_neighbours_Å": {"Ti1": "F4 1.75, F5 1.75, F3 1.75, F2 1.75"}, "bader_charges_e": {"Ti1": 2.42, "F2": -0.61, "F3": -0.61, "F4": -0.61, "F5": -0.61}, "homo_lumo_gap_eV": {"r²SCAN+rVV10": 6.94, "HSE06-D3(BJ)": 8.61}, "positions_Å": "Ti1 8.33 8.39 7.97; F2 8.55 6.69 8.29; F3 8.80 9.32 9.37; F4 6.65 8.70 7.60; F5 9.32 8.85 6.60"}]}, "notes_on_the_results": {"doubts": ["Binding on this face swings with the number of layers. On the bare slab, split water is bound about 0.1 eV (8%) more strongly than the mean for six and seven layers, and NH₃ within 2% of it. The slab's highest filled level lies in its lower half, about 0.3 eV inside the upper half's gap."]}, "run_times": ["r²SCAN+rVV10 relaxation in our DFT code, with the learned potential PET-MAD choosing the steps, 3 runs (126 to 128 atoms): 57 to 151 s each on 16 vCPUs (AMD EPYC, Intel Xeon).", "r²SCAN+rVV10 single point in our DFT code, with a search for lower electronic states, 3 runs (126 to 128 atoms): 87 to 215 s each on 16 vCPUs (AMD EPYC, Intel Xeon).", "search for low forms with the learned potential PET-MAD and D3(BJ), 4 runs (128 to 129 atoms): 3,550 to 6,318 s each on 16 vCPUs (AMD EPYC).", "search for low forms with the learned potential PET-MAD and D3(BJ) (126 atoms): 2,694 s on 32 vCPUs (AMD EPYC).", "rev-vdW-DF2 single point in our DFT code, with a search for lower electronic states, 2 runs (126 to 128 atoms): 41 to 64 s each on 16 vCPUs (AMD EPYC).", "RPBE single point in our DFT code, with a search for lower electronic states, 2 runs (126 to 128 atoms): 26 to 109 s each on 16 vCPUs (AMD EPYC, Intel Xeon).", "HSE06-D3(BJ) single point in our DFT code, with a search for lower electronic states (126 atoms): 19 s on one H200.", "ωB97M-V single point in our DFT code, with a search for lower electronic states, 2 runs (126 to 128 atoms): 35 to 42 s each on one H100.", "search for a molecule's low forms with the learned potential OrbMol-v2, 2 runs (5 to 7 atoms): 13 to 17 s each on 8 vCPUs (Intel Xeon).", "r²SCAN+rVV10 relaxation of a molecule in our DFT code, with the learned potential OrbMol-v2 choosing the steps, 2 runs (5 to 7 atoms): 21 to 35 s each on 16 vCPUs (AMD EPYC).", "r²SCAN+rVV10 single point of a molecule in our DFT code, with a search for lower electronic states, 2 runs (5 to 7 atoms): 43 to 60 s each on 8 vCPUs (AMD EPYC).", "rev-vdW-DF2 single point of a molecule in our DFT code, with a search for lower electronic states, 2 runs (5 to 7 atoms): 20 to 32 s each on 8 vCPUs (AMD EPYC).", "RPBE single point of a molecule in our DFT code, with a search for lower electronic states, 2 runs (5 to 7 atoms): 12 to 19 s each on 8 vCPUs (AMD EPYC).", "HSE06-D3(BJ) single point of a molecule in our DFT code, with a search for lower electronic states, 2 runs (5 to 7 atoms): 9 to 11 s each on one H200.", "ωB97M-V single point of a molecule in our DFT code, with a search for lower electronic states, 2 runs (5 to 7 atoms): 10 to 19 s each on one H200.", "HSE06-D3(BJ) single point in our DFT code, with a search for lower electronic states (128 atoms): 20 s on one H100."]}